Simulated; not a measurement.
{"formula": "Ba2Pd4Sn3As", "space_group": "P-4m2", "property": "plasma frequency and Fermi velocity", "method": {"name": "r²SCAN", "program": "The DFT code and BoltzTraP2 26.3.1", "known_error": "In our tests on 28 metals, its plasma frequencies missed the measured ones by 13% in the median and were mostly too high, most of all in the magnets Fe and FeSn, at 1.7 and 2.6 times the measured."}, "notes": ["BoltzTraP2 interpolated the bands from 228 irreducible k-points. The sums over the Fermi surface are at 300 K, without spin–orbit coupling. The plasma frequency is Drude's, unscreened. All electrons are taken to have one mean free path λ, which isn't calculated. Correlations that make electrons heavier are left out."], "values": {"plasma_frequency_eV": 3.7, "rms_fermi_velocity_1e5_m_per_s": 5.05, "resistivity_times_mean_free_path_1e-16_ohm_m2": 19.8, "lowest_plasma_frequency_eV": 2.26, "highest_plasma_frequency_eV": 4.24, "resistivity_times_mean_free_path_along_best_axis_1e-16_ohm_m2": 14.8, "resistivity_times_mean_free_path_along_worst_axis_1e-16_ohm_m2": 62.1}, "structure": {"cell": {"a": 4.775, "c": 10.471}, "sites": [["Ba", "2g", 0, 0.5, 0.2564], ["Pd", "1a", 0, 0, 0], ["Pd", "1b", 0.5, 0.5, 0], ["Pd", "2g", 0, 0.5, 0.6184], ["Sn", "1c", 0.5, 0.5, 0.5], ["Sn", "2g", 0, 0.5, 0.8827], ["As", "1d", 0, 0, 0.5]], "relaxed_in": "r²SCAN", "starting_structure": "a calculated one from the Alexandria database"}, "ground_state": {"method": "r²SCAN", "program": "dft", "energy_above_hull_meV_per_atom": 48, "magnetic_order": "none"}, "notes_on_the_results": {"notes": ["The plasma frequency is 4.24 eV in the ab plane and 2.26 along c, with a root mean square of 3.70. On their own k-mesh, these sums have 0.49 states per eV and atom at the Fermi level.", "The resistivity times λ is 14.8 × 10⁻¹⁶ Ω m² in the ab plane and 62.1 along c, with a harmonic mean of 19.8."]}, "run_times": {"this_property": ["r²SCAN single point with band energies (10 atoms, 192 k-points, bands at 40 k-points): 29 s on 4 vCPUs (AMD EPYC).", "r²SCAN single point with band energies, 4 runs (10 atoms, 192 k-points): from 16 s (bands at 228 k-points) to 37 s (bands at 320 k-points) on 16 vCPUs (AMD EPYC), summing to 1.8 min.", "BoltzTraP2, band interpolation and Boltzmann transport, 3 runs (10 atoms, 7 bands): from 6 s (40 irreducible k-points) to 6 s (228 irreducible k-points) on 4 vCPUs (AMD EPYC), summing to 18 s.", "Together these used 32 vCPU-minutes."]}}